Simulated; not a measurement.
{"compound": "Sn(C5H8NS2)(tBu)2Cl", "formula": "C13H26ClNS2Sn", "g_per_mol": 414.6, "ligands_with_charges_guessed_from_their_bond_lengths": {"C5H8NS2": "S=C([S-])N1CCCC1, bound by 2 S", "tBu": "C[C-](C)C, bound by 1 C", "Cl": "[Cl-], bound by 1 Cl"}, "crystal": "The start is a measured structure (at 293 K, Fahui Li et al., 2008, doi:10.1107/S1600536807064288; COD 2217370). Some of its sites were disordered, and only one of each was kept. As it's used here, it's in P2_1/c and is made of molecules, with 8 C13H26ClNS2Sn in a primitive cell.", "method": "Plane-wave PAW DFT in VASP 6.6.1, at 520 eV, without spin–orbit coupling. rev-vdW-DF2 relaxed the crystal, with its cell and in its starting symmetry unless a mode at Γ proved clearly unstable, and the free molecule. r²SCAN-D4, r²SCAN+rVV10 and, in all but the dearest crystals, PBE0-D4 are single points on those structures. The compound is taken to stay this crystal and to evaporate whole: melting, other crystal forms, the loss of a ligand and decomposition weren't calculated, so a value doesn't show that it can be sublimed. Each molecule is in a cube that keeps it over 9 Å from its images, with a dipole correction. The crystal's k-mesh is 2×2×1 for its energies, in a primitive cell of 11.5×12.4×25.0 Å, and repeats over at least 10.5 Å for its relaxation. PBE0's exact exchange is cut off at 7 Å in both phases. No larger or smaller molecule was tried in the vapour. Its vibrations weren't calculated, so it has no vapour pressure, and the crystal's stability is untested.", "known_errors": ["In a check against measurements, rev-vdW-DF2 met our marks for enthalpies and temperatures, but missed our mark for changes between like compounds. They're mostly halides, carbonyls, cyclopentadienyls and β-diketonates, with no amide or alkoxide. Some vibrations, single points and gases' shapes were redone after its first scores.", "On 69 measured crystals the enthalpy's mean error was 13% in rev-vdW-DF2, 13% in r²SCAN-D4, 19% in r²SCAN+rVV10 and 11% in PBE0-D4, with biases of +8%, +3%, +17% and +3%. Part of that is the measurements', as two of one compound differ by 13% on average, in the 39 that have several. In rev-vdW-DF2 the change between 92 like pairs was off by 14 kJ/mol (81% of its mean size), with the right sign in 40 of the 53 changes of 10 kJ/mol or more.", "On 29, the kelvins at which a measured pressure is reached were off by 8%, 12%, 8% and 12%, in that order of methods, and the pressures by a mean 1.0, 1.6, 1.0 and 1.7 powers of ten. For the 16 metal-organics, hypothetical packings included, log10 of the calculated pressure over the measured one averaged +1.2, +1.9, +0.1 and +2.4, and 9 M(acac)3's entropies of sublimation were 12 to 20% too high, which r²SCAN+rVV10's high enthalpies offset.", "Hypothetical packings were off by 24% in 25 enthalpies and 15% in 6 temperatures, in rev-vdW-DF2. The worst temperature, ZrBr4's, was off by -44%.", "A second DFT program, our DFT code, repeated 44 early crystals' static energies on the same structures. It differed by a mean 1.5% in r²SCAN+rVV10, but was always lower in rev-vdW-DF2: by 4 to 7% for compounds with carbon, and by up to 18% for halides.", "In small crystals, 680 eV (six tested) or finer grids (five) moved the static energies by 0.6% at most. Another 3 Å on the least vacuum and the mesh's least repeat (eleven) moved them by up to 0.3%, or 2% in SbI3. A larger cell for the vibrations moved six crystals' entropies by up to 1.6%, and their lowest optical modes by up to 7%, but in 39 whose first cell had forces of over 0.04 eV/Å it moved the entropy by up to 6%, and in 17 of those a low mode by 10 to 58%. ", "For a random 30 early molecules of over 35 atoms, a longer search of the gas's shapes, from another seed, gained at most 0.6 kJ/mol (0.3% of the static energy). "], "spin": {"net_unpaired_electrons": "0", "about": "No other spin of the crystal's own molecule was calculated."}, "sublimation": [{"change": "Sn(C5H8NS2)(tBu)2Cl, crystal → Sn(C5H8NS2)(tBu)2Cl, gas", "static_energy_kJ_per_mol": {"rev-vdW-DF2": 137.9, "r²SCAN-D4": 121.1, "r²SCAN+rVV10": 137.8, "PBE0-D4": 119.0, "range": "18.9 kJ/mol, 15% of their mean size"}, "enthalpy_at_298_K_kJ_per_mol_guessed_as_2RT_less": {"rev-vdW-DF2": 132.9, "r²SCAN-D4": 116.1, "r²SCAN+rVV10": 132.8, "PBE0-D4": 114.1, "range": "18.8 kJ/mol, 15% of their mean size"}}], "parts_of_the_first_static_energy_kJ_per_mol": {"parting_the_rigid_molecules_in_rev-vdW-DF2": 143.3, "their_relaxing_in_the_gas_in_rev-vdW-DF2": -5.4, "the_D4_term_of_r²SCAN-D4": 75.7, "the_D4_term_of_PBE0-D4": 123.6}, "in_rev-vdW-DF2": {"mean_bonds_Å": {"measured": {"Sn–Cl": 2.456, "Sn–S": 2.646, "Sn–C": 2.187}, "relaxed_crystal": {"Sn–Cl": 2.519, "Sn–S": 2.685, "Sn–C": 2.234}, "gas": {"Sn–Cl": 2.476, "Sn–S": 2.679, "Sn–C": 2.231}}, "crystal": {"density_g_per_cm3": 1.562, "short_contacts_between_molecules_Å": {"H···H": 2.13, "C···H": 2.76, "S···C": 3.46}, "space_group": "P2_1/c", "hall_symbol": "-P 2ybc", "cell_Å_and_degrees": [12.355, 24.965, 11.525, 90.0, 97.147, 90.0], "fractional_sites": "Sn 0.6879 0.1308 0.9363; Sn 0.2574 0.1388 0.3345; Cl 0.6209 0.0699 0.0877; Cl 0.4224 0.1978 0.3743; S 0.8453 0.0662 0.9497; S 0.8446 0.1583 0.7840; S 0.3593 0.0732 0.4733; S 0.1331 0.0452 0.3687; N 0.9947 0.0807 0.8084; N 0.2606 0.9823 0.5147; C 0.9038 0.1008 0.8424; C 0.7246 0.2529 0.9710; C 0.6464 0.2073 0.1362; C 0.8438 0.1938 0.1098; C 0.5495 0.1605 0.7056; C 0.6064 0.0634 0.7229; C 0.4555 0.0974 0.8299; C 0.0458 0.0302 0.8541; C 0.0576 0.1065 0.7234; C 0.1354 0.0205 0.7763; C 0.1671 0.0773 0.7428; C 0.7286 0.2031 0.0481; C 0.5630 0.1114 0.7849; C 0.2499 0.0284 0.4568; C 0.0311 0.1727 0.4059; C 0.1499 0.2481 0.3544; C 0.1955 0.1989 0.5451; C 0.1349 0.1320 0.0927; C 0.3275 0.1659 0.0948; C 0.2942 0.0679 0.1219; C 0.3603 0.9651 0.5903; C 0.1762 0.9400 0.5059; C 0.3457 0.9047 0.5996; C 0.2219 0.8990 0.5980; C 0.1474 0.1942 0.4171; C 0.2544 0.1244 0.1432; H 0.6422 0.2611 0.9259; H 0.7822 0.2506 0.9054; H 0.7485 0.2879 0.0278; H 0.6416 0.1704 0.1872; H 0.5638 0.2173 0.0938; H 0.6722 0.2400 0.1983; H 0.8486 0.1577 0.1653; H 0.8680 0.2287 0.1670; H 0.9038 0.1899 0.0470; H 0.6258 0.1711 0.6710; H 0.5205 0.1959 0.7502; H 0.4880 0.1519 0.6295; H 0.6871 0.0714 0.6950; H 0.5490 0.0544 0.6436; H 0.6127 0.0274 0.7784; H 0.4626 0.0630 0.8902; H 0.3960 0.0871 0.7533; H 0.4222 0.1317 0.8743; H 0.9839 0.9983 0.8489; H 0.0791 0.0355 0.9467; H 0.0159 0.1003 0.6339; H 0.0622 0.1500 0.7398; H 0.2039 0.9973 0.8211; H 0.1008 0.9984 0.6973; H 0.2200 0.0960 0.8159; H 0.2105 0.0784 0.6652; H 0.9957 0.1673 0.3140; H 0.9789 0.2018 0.4459; H 0.0262 0.1341 0.4509; H 0.1110 0.2455 0.2630; H 0.2333 0.2638 0.3550; H 0.1022 0.2776 0.3990; H 0.2802 0.2134 0.5549; H 0.1945 0.1602 0.5910; H 0.1460 0.2275 0.5897; H 0.0802 0.1027 0.1276; H 0.1265 0.1265 0.9966; H 0.1045 0.1726 0.1086; H 0.3086 0.2072 0.1186; H 0.3159 0.1634 0.9981; H 0.4141 0.1585 0.1252; H 0.2450 0.0370 0.1589; H 0.3806 0.0626 0.1574; H 0.2888 0.0605 0.0264; H 0.3634 0.9847 0.6768; H 0.4333 0.9769 0.5508; H 0.1681 0.9229 0.4166; H 0.0968 0.9573 0.5201; H 0.3730 0.8845 0.5232; H 0.3928 0.8884 0.6787; H 0.1986 0.9097 0.6844; H 0.1918 0.8584 0.5758"}, "gas": {"Sn(C5H8NS2)(tBu)2Cl": {"search": "The learned potential OrbMol-v2 relaxed 24 shaken starts, with any groups turned, and no other isomer tried. DFT relaxed the shape that it has in the crystal's start, and the potential's lowest. They ended within 0.3 kJ/mol.", "ligand_atoms_at_bonding_distance": "Sn has 2 C and 1 Cl and 2 S", "dipole_D": 6.63, "structure_Å": "Sn 0.572 0.797 0.447; Cl 1.536 2.595 -0.957; S -0.336 -0.112 -1.731; S -0.919 -1.580 0.799; N -1.742 -2.354 -1.606; C -1.067 -1.446 -0.893; C -0.193 3.352 1.959; C -2.114 2.203 0.804; C -1.181 1.264 2.945; C 2.170 -0.926 2.450; C 2.945 -1.084 0.060; C 3.471 0.964 1.428; C -2.432 -3.512 -1.012; C -1.883 -2.323 -3.073; C -3.276 -4.052 -2.168; C -2.432 -3.712 -3.403; C -0.859 2.012 1.652; C 2.459 -0.150 1.166; H 0.084 3.897 1.046; H 0.715 3.234 2.573; H -0.901 3.980 2.535; H -2.593 1.242 0.558; H -1.895 2.733 -0.137; H -2.849 2.810 1.368; H -1.897 1.864 3.539; H -0.287 1.110 3.571; H -1.645 0.284 2.756; H 1.431 -1.726 2.297; H 1.812 -0.271 3.261; H 3.107 -1.400 2.803; H 3.889 -1.569 0.378; H 3.148 -0.539 -0.876; H 2.216 -1.882 -0.153; H 4.426 0.511 1.759; H 3.138 1.648 2.227; H 3.669 1.565 0.529; H -3.016 -3.191 -0.137; H -1.684 -4.246 -0.662; H -2.586 -1.520 -3.360; H -0.912 -2.103 -3.540; H -3.486 -5.125 -2.065; H -4.240 -3.518 -2.210; H -1.601 -4.429 -3.504; H -3.004 -3.721 -4.341"}}}, "run_times": ["r²SCAN single point on a molecule, to choose its spin, in VASP (44 atoms): 69 s on 16 vCPUs (AMD EPYC).", "rev-vdW-DF2 relaxation of a crystal and its cell in VASP (352 atoms): 3,422 s on 32 vCPUs (AMD EPYC).", "single points on a crystal, up to r²SCAN+rVV10, in VASP (352 atoms): 3,591 s on 32 vCPUs (Intel Xeon).", "single points on a crystal, up to PBE0, in VASP (352 atoms): 48,392 s on 32 vCPUs (AMD EPYC).", "rev-vdW-DF2 single point on a molecule in its crystal's shape, in VASP, 2 runs (44 atoms): 114 to 147 s each on 16 vCPUs (AMD EPYC).", "a search of a molecule's shapes, with the learned potential OrbMol-v2 (44 atoms): 98 s on 8 vCPUs (AMD EPYC).", "rev-vdW-DF2 relaxation of a molecule in VASP, 2 runs (44 atoms): 600 to 707 s each on 16 vCPUs (AMD EPYC, Intel Xeon).", "single points on a molecule, up to r²SCAN+rVV10, in VASP (44 atoms): 312 s on 16 vCPUs (Intel Xeon).", "single points on a molecule, up to PBE0, in VASP (44 atoms): 485 s on 16 vCPUs (AMD EPYC)."]}